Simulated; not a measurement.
{"formula": "InSb(P2O7)2", "space_group": "Pna2_1", "property": "electric field gradients and quadrupole couplings", "method": {"name": "r²SCAN", "program": "dft", "known_error": "In our tests on 74 crystals, 83 quadrupole couplings of various elements lay typically 10% from the measured ones, and within 25% four times in five, though small ones can be far off."}, "notes": ["The gradients are for atoms at rest. Vzz is the tensor's principal value of largest size. A coupling is the size of eQVzz/h, for the isotope's tabulated quadrupole moment Q (Stone, IAEA, INDC(NDS)-0833, 2021). A site's number counts its element's sites in the structure's order.", "Spin–orbit coupling is left out, which can move the gradients at and beside In and Sb. In our tests it moved some heavy elements' by next to nothing, and Bi's in Bi₂Se₃ by over half.", "The remaining notes are on the crystal's structure and ground state.", "The gap in r²SCAN is typically 20 to 30% too narrow, by our tests."], "caution": "Some of these results are doubtful; see the notes after them.", "values": {"sites": {"In": {"Vzz_1e21_V_per_m2": -4.15, "asymmetry": 0.77, "isotope": "115In", "quadrupole_coupling_size_MHz": 77.4, "highest_NQR_line_MHz": 12.3}, "Sb": {"Vzz_1e21_V_per_m2": 3.47, "asymmetry": 0.29, "Vzz_axis": "at 63° to its shortest bond (to O)", "isotope": "121Sb", "quadrupole_coupling_size_MHz": 45.5, "highest_NQR_line_MHz": 13.4}, "P1": {"Vzz_1e21_V_per_m2": -4.23, "asymmetry": 0.6}, "P2": {"Vzz_1e21_V_per_m2": -3.89, "asymmetry": 0.71}, "P3": {"Vzz_1e21_V_per_m2": 5.64, "asymmetry": 0.95}, "P4": {"Vzz_1e21_V_per_m2": -5.71, "asymmetry": 1.0}, "O1": {"Vzz_1e21_V_per_m2": 13.3, "asymmetry": 0.46, "isotope": "17O", "quadrupole_coupling_size_MHz": 8.22, "highest_NQR_line_MHz": 2.37}, "O2": {"Vzz_1e21_V_per_m2": 14.1, "asymmetry": 0.35, "isotope": "17O", "quadrupole_coupling_size_MHz": 8.71, "highest_NQR_line_MHz": 2.55}, "O3": {"Vzz_1e21_V_per_m2": 10.5, "asymmetry": 0.22, "isotope": "17O", "quadrupole_coupling_size_MHz": 6.5, "highest_NQR_line_MHz": 1.93}, "O4": {"Vzz_1e21_V_per_m2": 13.2, "asymmetry": 0.4, "isotope": "17O", "quadrupole_coupling_size_MHz": 8.2, "highest_NQR_line_MHz": 2.39}, "O5": {"Vzz_1e21_V_per_m2": 14.1, "asymmetry": 0.32, "isotope": "17O", "quadrupole_coupling_size_MHz": 8.74, "highest_NQR_line_MHz": 2.57}, "O6": {"Vzz_1e21_V_per_m2": 10.3, "asymmetry": 0.33, "isotope": "17O", "quadrupole_coupling_size_MHz": 6.36, "highest_NQR_line_MHz": 1.87}, "O7": {"Vzz_1e21_V_per_m2": 13.5, "asymmetry": 0.23, "isotope": "17O", "quadrupole_coupling_size_MHz": 8.37, "highest_NQR_line_MHz": 2.49}, "O8": {"Vzz_1e21_V_per_m2": 10.3, "asymmetry": 0.07, "isotope": "17O", "quadrupole_coupling_size_MHz": 6.35, "highest_NQR_line_MHz": 1.9}, "O9": {"Vzz_1e21_V_per_m2": 13.1, "asymmetry": 0.31, "isotope": "17O", "quadrupole_coupling_size_MHz": 8.09, "highest_NQR_line_MHz": 2.38}, "O10": {"Vzz_1e21_V_per_m2": 10.6, "asymmetry": 0.19, "isotope": "17O", "quadrupole_coupling_size_MHz": 6.56, "highest_NQR_line_MHz": 1.95}, "O11": {"Vzz_1e21_V_per_m2": 13.4, "asymmetry": 0.34, "isotope": "17O", "quadrupole_coupling_size_MHz": 8.3, "highest_NQR_line_MHz": 2.44}, "O12": {"Vzz_1e21_V_per_m2": 10.6, "asymmetry": 0.24, "isotope": "17O", "quadrupole_coupling_size_MHz": 6.55, "highest_NQR_line_MHz": 1.94}, "O13": {"Vzz_1e21_V_per_m2": 13.5, "asymmetry": 0.19, "isotope": "17O", "quadrupole_coupling_size_MHz": 8.36, "highest_NQR_line_MHz": 2.49}, "O14": {"Vzz_1e21_V_per_m2": 9.79, "asymmetry": 0.17, "isotope": "17O", "quadrupole_coupling_size_MHz": 6.06, "highest_NQR_line_MHz": 1.81}}}, "structure": {"cell": {"a": 7.955, "b": 16.154, "c": 7.999}, "sites": [["In", "4a", 0.0167, 0.1261, -0.0008], ["Sb", "4a", 0.0191, 0.3773, 0.5012], ["P", "4a", 0.0885, 0.5672, 0.6245], ["P", "4a", 0.0962, 0.8136, 0.897], ["P", "4a", 0.1064, 0.3294, 0.8858], ["P", "4a", 0.1252, 0.0753, 0.5965], ["O", "4a", 0.0053, 0.3216, 0.7183], ["O", "4a", 0.0206, 0.4101, 0.9675], ["O", "4a", 0.0194, 0.0042, 0.5418], ["O", "4a", 0.0346, 0.4244, 0.2741], ["O", "4a", 0.0547, 0.1586, 0.5108], ["O", "4a", 0.068, 0.2559, 0.9926], ["O", "4a", 0.0742, 0.7194, 0.8857], ["O", "4a", 0.1006, 0.855, 0.7317], ["O", "4a", 0.1279, 0.4746, 0.5991], ["O", "4a", 0.1428, 0.094, 0.7788], ["O", "4a", 0.1972, 0.567, 0.0174], ["O", "4a", 0.2126, 0.8519, 0.3611], ["O", "4a", 0.2433, 0.3297, 0.496], ["O", "4a", 0.2461, 0.6163, 0.637]], "relaxed_in": "r²SCAN", "starting_structure": "a calculated one from the Materials Project"}, "ground_state": {"method": "r²SCAN", "program": "dft", "energy_above_hull_meV_per_atom": 0, "magnetic_order": "none"}, "notes_on_the_results": {"notes": ["By Löwdin's projections, Sb's p orbital along the axis of Vzz holds 0.54 electrons, and the two across it 0.55 each on average. These counts move charge from anions to cations, so they compare only between sites with like neighbours, and to about 0.03 electron. In our tests an imbalance of under 0.2 electron followed the gradient poorly.", "Where the asymmetry is near 1, Vzz's sign and axis say little."]}, "run_times": {"this_property": ["r²SCAN single point with electric field gradients (80 atoms, 48 k-points): 61 s on 16 vCPUs (AMD EPYC).", "r²SCAN single point (80 atoms, 48 k-points): 1.7 min on 16 vCPUs (AMD EPYC).", "Together these used 43 vCPU-minutes."]}}